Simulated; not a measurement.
{"formula": "RbNdMo2O8", "space_group": "Pbcn", "property": "point defect", "of": {"defect": "Rb on Nd's site"}, "method": {"name": "r²SCAN supercell at one k-point, searched from several starting structures in PBEsol, corrected for its size, and set against HSE06's band edges", "program": "VASP 6.6.1, with our DFT code for the band edges and the permittivity, and pydefect 0.10.1 for the correction", "known_error": "This sort of defect wasn't checked systematically, but donors' levels deeper than 0.1 eV were 0.4 eV from measured ones on average, and anion vacancies' 0.6 eV, and localised holes were up to 0.8 eV too deep; formation energies were 0.5 eV off for Schottky and Frenkel pairs, nearly all in halides, and a like calculation of neutral oxygen vacancies was 0.8 eV off."}, "notes": ["Aligned by the mean electrostatic potential, HSE06's valence-band top lies 0.70 eV below r²SCAN's, and its conduction-band bottom 0.36 eV above r²SCAN's, whose gap is 4.07 eV with the supercell's settings. The 4f electrons of Nd are held in the core, so any band edge, level or trapping that they would bring is left out. Unless it is said below, a deep level stays put while those edges move, so its depth changes by that edge's shift.", "This Rb has no valence electron left to give once the defect's charge is −2, so at +2 the further holes are on the host's atoms. Only the nearest neighbours are listed, so longer bonds may be left out. In such a compound of Mo, HSE06's gap may be too wide as well as too narrow, and the levels' depths err with it. The edges' error also passes into the formation energies of charged states, and of those with a shallow or localised carrier.", "The remaining notes are on the crystal's structure and ground state.", "Nd is calculated as trivalent, with its 4f electrons held in the core, so their moment and levels are left out. Its PAW file is pslibrary's, regenerated with an added f projector that was set by agreement with VASP.", "The gap in r²SCAN is usually too narrow, but the 4f levels that are left out, above all Pr's and Tb's, can really lie inside a wide gap, and make the real one narrower still."], "caution": "Some of these results are doubtful; see the notes after them.", "values": {"host_band_gap_eV": 5.13, "stable_charges": null, "transition_levels": [{"charges": "0/-1", "above_valence_band_eV": null, "below_conduction_band_eV": null}, {"charges": "-1/-2", "above_valence_band_eV": 2.37, "below_conduction_band_eV": 2.76, "kind": "hole localised at the defect"}], "formation_energy_with_fermi_level_at_valence_band_top_eV": {"0": null, "-1": 5.34, "-2": 7.72}, "formation_energy_with_fermi_level_in_mid_gap_eV": 2.59, "growth_for_these_energies": {"favours_the_defect": "most", "chemical_potentials_from_elements_at_0_K_eV": {"Rb": -3.06, "Nd": -8.74}, "in_equilibrium_with": ["O₂ gas at 1000 K and 1 bar", "solid Rb₂Mo₂O₇ from the Materials Project"]}, "opposite_growth": {"chemical_potentials_from_elements_at_0_K_eV": {"Rb": -2.59, "Nd": -5.61}, "in_equilibrium_with": ["solid MoO₂ from the Materials Project", "solid Nd₂MoO₆ from the Materials Project"], "adds_to_formation_energy_eV": 2.66}, "unpaired_electrons_outside_4f_shells": {"-1": 1, "-2": 0}, "capture_of_a_carrier": {"charge_before": -1, "captures": "electron", "zero_phonon_line_eV": 2.76, "relaxation_energy_eV": 1.52, "mean_phonon_energy_meV": 59, "huang_rhys_factor": null, "classical_barrier_to_nonradiative_capture_eV": 0.25, "emission_peak_if_radiative_eV": 1.24, "emission_width_at_300_K_eV": 0.78}}, "structure": {"cell": {"a": 5.184, "b": 19.056, "c": 8.261}, "sites": [["Rb", "4c", 0, 0.2299, 0.25], ["Nd", "4c", 0, 0.9933, 0.25], ["Mo", "8d", 0.0197, 0.3995, 0.5158], ["O", "8d", 0.1034, 0.3156, 0.9748], ["O", "8d", 0.2348, 0.4091, 0.683], ["O", "8d", 0.2205, 0.4015, 0.3431], ["O", "8d", 0.2452, 0.4629, 0.0011]], "relaxed_in": "r²SCAN", "starting_structure": "a measured one from the Crystallography Open Database"}, "ground_state": {"method": "r²SCAN", "program": "our DFT code", "energy_above_hull_meV_per_atom": 0, "magnetic_order_without_4f_moments": "none"}, "notes_on_the_results": {"notes": ["Charges from +2 to −2 were calculated, in a supercell of 96 atoms whose images lie 9.8 Å apart. There, at one mean-value k-point, away from Γ, VASP relaxed 17 defect structures with PBEsol, and then, with r²SCAN, the best at each charge that the defect held. A relaxation stops, often at its first step in the second functional, once it is predicted to gain under 4 meV more in the first or 8 meV in the second, and that gain is counted. One that runs out of steps may have up to 50 meV left. The size correction (after Kumagai and Oba) uses a static permittivity taken as 6.3 to 10.4 by axis. In our DFT code's perturbation theory with r²SCAN a polar vibration is too near zero in frequency to fix the permittivity, and that vibration is taken as real and very soft.", "The level (0/−1) isn't given: a further hole may well be held like the one before it, but this method can't show how deeply. At the level (−1/−2) the hole is localised on a pair of O that were 2.73 Å apart. Its energy is taken from the orbital that it empties, in the distorted cell with that orbital filled, since r²SCAN would spread it out, and moves with the valence-band top from r²SCAN to HSE06.", "At a charge of −2, it has 8 O at 2.74 to 2.89 Å, where Nd had 8 O at 2.38 to 2.60 Å. At a charge of +1, with one unpaired electron and 90% of the atoms' spin on two O, it has 6 O at 2.61 to 2.91 Å, where Nd had 8 O at 2.38 to 2.60 Å (of which 2 O are now 3.21 Å away), and lies 0.8 Å off the site, and 6 O atoms have moved 0.7 to 0.9 Å off their sites, and two O have formed a bond of 1.34 Å. At a charge of +2, it has 8 O at 2.61 to 3.18 Å, where Nd had 8 O at 2.38 to 2.60 Å, and lies 0.8 Å off the site, and 6 O atoms have moved 0.7 to 0.9 Å off their sites, and two O have formed a bond of 1.34 Å. At a charge of −1 the defect has the localised hole. It is shared by two O, which close from 2.73 to 2.18 Å and hold 46% and 37% of its orbital.", "At a charge of −1 the defect can capture an electron from the conduction-band bottom, which frees 2.76 eV. The atoms then move, by 6.2 amu^½ Å in mass-weighted distance, and give 1.52 eV to phonons, so the emission peaks at 1.24 eV. Of that relaxation, 0.28 eV is the correction for the cell's size, mostly for the ions' polarisation beyond it. The motion and its forces are only those within the cell. By the forces that set off that motion, the phonons' mean energy is 59 meV, and so the Huang–Rhys factor is 26. That makes the band 0.70 eV wide at half its height in the cold, and 0.78 eV at 300 K. The two states' parabolas cross 0.25 eV up, which is the classical barrier to capture without light. Any error in HSE06's gap passes into these energies. Stiff modes rule the phonons' mean energy, and far softer ones the atoms' motion, so that Huang–Rhys factor can't be trusted. The electron is taken from its band's edge, though by this method it first traps itself in this crystal, by 0.72 eV, which would lower the zero-phonon line by as much. In our tests in GaN, this method's emission peaks were 0.15 to 0.9 eV too low.", "These further numbers aren't settled. A state at a charge of 0 isn't counted, since this method can't put a further, loosely held hole on the same footing as the trapped first one. If it is counted, then by r²SCAN's own states, at +2, +1, 0, −1 and −2, without the trapped one, (+1/0) lies 1.15 eV above the valence-band top, and (0/−1) lies 1.40 eV above the valence-band top.", "By this method a hole also traps itself in the perfect crystal, by 0.89 eV, so no more than the rest of its depth binds it to the defect. Whether a charge more positive than 0 is stable isn't known, since that turns on an energy that this method can't give.", "These numbers aren't settled, and are only for information. The charges that came out stable are +2, +1, −1 and −2. With the Fermi level at the valence-band top, the formation energy came out at 2.98 eV at a charge of +2, 3.40 eV at +1 and 5.09 eV or less at 0. A bound isn't a run's energy, but that of the next charge with a weakly bound carrier added. Counted from the valence-band top, the runs put the level (+2/+1) at 0.42 eV and the level (+1/−1) at 0.97 eV.", "O₂ is taken as no richer than at 1000 K and 1 bar, and all else is at 0 K. With the Fermi level less than 1.27 eV below the conduction-band bottom its energy is below zero, so it would form until it had pushed the Fermi level back."]}, "run_times": {"this_property": ["Our DFT code, r²SCAN single point (48 atoms, 12 k-points): 31 s on 4 vCPUs (AMD EPYC).", "Our DFT code, HSE06 single point with band energies (48 atoms, 8 k-points, bands at 1 k-point): 2.8 min on 32 vCPUs (AMD EPYC).", "Our DFT code, r²SCAN single point with band energies (48 atoms, 24 k-points, bands at 4 k-points): 17 s on 16 vCPUs (AMD EPYC).", "Our DFT code, r²SCAN DFPT Γ-point phonons, permittivity and Born charges with their ground state (48 atoms, 12 k-points): 29 min on 16 vCPUs (AMD EPYC).", "pydefect, finite-size charge corrections, 26 runs: 2 to 4 s each on 4 vCPUs, summing to 75 s.", "Its runs, timed or not, include those on the perfect crystal, and any on an element, but not those behind its hull of competing phases."]}}